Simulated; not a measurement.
{"material": "amorphous SiO₂/largely crystalline HfO₂ with an oxide layer of 75% Nb and 25% Ac", "family": "dipole layers between amorphous silica and largely crystalline hafnia", "design": {"dopant": "Ac", "codopant": "Nb", "share": 75}, "added_cations_1e14_per_cm2": {"Ac": 1.81, "Nb": 5.44}, "method": "Learned potentials made this structure. NEP89 quenched the two films, and PET-MAD relaxed them, and then, with every mass set to 25 u, melted the middle of the stack at 5000 K, held it at 3200 K for 4.5 ps, cooled it to 1400 K in 9 ps and then to 100 K, and relaxed it. r²SCAN at 500 eV (PAW, Γ point, dipole correction) then relaxed it for up to 12 steps, towards 0.12 eV/Å. Atoms tagged 0 stayed where the potentials put them, and those tagged 2 moved as one body. The undoped stacks' and crystalline oxides' values were calculated beforehand in the DFT code, with the same PAW files. A threshold shift is the vacuum step of a blank, which is the same stack with a layer of HfO₂, less this stack's.", "check_against_measurements": "This method missed its check: for six elements, differences between mean shifts were 0.32 V off, where 0.25 was allowed and predicting no change gives 0.44. That supports a large change's direction, and not its size. The other quantities are unchecked. No measured shift was compared for Ac. No measured shift was compared for Nb.", "limits": "There is no silicon channel, gate metal or fixed charge, and the layer was put at the interface by hand. The potentials have no explicit long-range electrostatics. PET-MAD's energies favour large dipoles more than r²SCAN's do, so it probably exaggerates differences between layers. The slab's free faces can set its gap. The melt's height is fixed by an assumed volume for each oxide, which the added thickness mostly repeats.", "note": "This is one small glass. Its step scatters from glass to glass by 0.6 to 1.2 V, depending on the layer, so only the mean of many is a prediction. A state's shares are as the DFT code divides it among the atoms, and another division would give other shares.", "zero_of_the_shifts": "The blank only adds HfO₂ to HfO₂, which should shift nothing, yet its vacuum step lies 0.26 ± 0.05 V from that of the stack with no layer, for an unknown cause. So the zero of these shifts is unsure by about that much, and those from the blank were mostly more negative than the measured ones. This layer's mean shift is negative from the blank and positive from the stack with no layer, so the calculation doesn't show which way it moves a threshold.", "threshold_shift_of_all_cells_V": {"mean": -0.181, "standard_error": 0.074, "cells": 128, "mean_from_the_stack_with_no_layer": 0.084}, "r2SCAN": {"vacuum_step_hafnia_less_silica_eV": -1.843, "slab_gap_eV": 3.024, "highest_filled_state_shares": {"Si": 0.04, "O": 0.92, "Hf": 0.0, "Ac": 0.04, "Nb": 0.0}, "lowest_empty_state_shares": {"Si": 0.0, "O": 0.31, "Hf": 0.05, "Ac": 0.0, "Nb": 0.64}, "threshold_shift_V": 0.45, "largest_force_left_eV_per_angstrom": 0.306, "dopants": {"Ac": {"effective_coordination_number": 4.9, "oxygen_bond_angstrom": 2.489, "share_of_its_oxygens_on_Si": 0.73, "share_of_its_oxygens_on_Hf": 0.09}, "Nb": {"effective_coordination_number": 4.82, "oxygen_bond_angstrom": 1.933, "share_of_its_oxygens_on_Si": 0.1, "share_of_its_oxygens_on_Hf": 0.83}}, "Si_O_Si_bridges": 43, "oxygens_on_one_Si": 10, "O_O_bonds": 0}, "structure_from_the_learned_potentials": {"cell_angstrom": [10.5, 10.5, 30.0], "elements": "Si O O O O O O O O O Si Si O Si O O O O O Si O O Si Si Si O O Si O O O O O Si Si Si Si O O O Si O Si O O Si O Si O O O O O O O Si Si O O Si O Si Si O O Si O O O O O Si Hf Hf O Hf Hf O O O Hf O Hf O O O O O O O O O O O Hf Hf O O O O O O O O O O O Hf O O O Hf O Hf Hf O Hf O O Hf O Hf Hf O O Hf O O Hf O O Hf Hf O Hf O O O Hf O Hf O O Hf Ac Nb O Ac Nb O O O O Nb O O O O O Nb O O Nb O O O Nb O O O", "tags": "01001000000011111010000110011010001111010101011010101011001001100001111011121212221222222221112211222112122112121211121212221112211121211112122111111111111111111111111111", "positions_angstrom": [[1.001, 0.464, 6.375], [0.528, 9.099, 10.134], [0.733, 9.462, 5.749], [10.414, 1.648, 6.034], [3.165, 10.048, 12.581], [9.079, 9.995, 8.713], [3.467, 5.588, 7.588], [7.79, 6.24, 5.387], [2.524, 7.428, 5.762], [0.857, 7.606, 7.7], [3.625, 1.691, 6.839], [9.263, 5.832, 5.97], [9.528, 1.976, 12.498], [3.798, 7.292, 15.297], [6.909, 2.551, 12.411], [0.252, 3.646, 10.827], [8.167, 6.145, 15.376], [1.061, 4.887, 7.937], [2.359, 2.61, 11.971], [0.24, 6.236, 8.33], [2.949, 3.075, 7.326], [9.174, 3.035, 8.067], [0.988, 7.881, 6.098], [1.568, 6.358, 13.177], [1.853, 3.894, 11.19], [4.939, 6.402, 5.439], [7.831, 2.153, 6.009], [9.889, 2.273, 10.942], [0.497, 6.516, 9.912], [4.55, 7.909, 7.519], [5.307, 2.047, 10.318], [6.599, 3.22, 8.067], [0.977, 0.293, 7.981], [2.572, 4.368, 8.2], [8.263, 2.47, 13.36], [0.074, 10.35, 9.257], [1.164, 7.776, 10.753], [7.375, 9.043, 10.571], [10.41, 6.859, 5.378], [5.125, 8.362, 12.011], [3.802, 6.824, 6.554], [7.094, 4.275, 10.186], [9.294, 2.764, 6.443], [7.191, 6.84, 12.113], [5.089, 1.95, 6.171], [6.421, 7.826, 11.155], [2.689, 4.126, 9.79], [7.906, 3.385, 9.044], [8.443, 2.314, 10.188], [3.947, 0.714, 8.072], [5.47, 4.171, 19.139], [9.305, 6.053, 7.594], [0.2, 1.071, 10.285], [6.349, 5.993, 7.549], [2.028, 5.201, 12.156], [6.115, 3.297, 11.098], [7.565, 9.588, 9.043], [6.233, 4.165, 5.612], [2.781, 8.007, 10.749], [6.339, 5.727, 5.942], [6.504, 0.295, 8.817], [5.021, 0.706, 9.338], [3.776, 9.111, 11.457], [2.498, 0.951, 5.927], [7.126, 8.416, 8.024], [6.422, 2.822, 6.48], [9.533, 4.225, 5.718], [0.795, 7.49, 12.311], [5.734, 7.143, 9.83], [5.06, 4.152, 11.9], [4.379, 10.112, 10.302], [5.906, 7.376, 8.254], [1.419, 2.683, 20.438], [8.595, 2.738, 20.472], [10.467, 9.349, 20.952], [8.679, 7.031, 24.194], [5.176, 8.078, 20.479], [1.676, 8.285, 22.609], [1.975, 9.239, 19.177], [1.679, 0.311, 22.804], [3.428, 9.698, 23.093], [5.178, 8.286, 22.611], [8.018, 1.857, 16.652], [10.431, 5.881, 24.617], [3.428, 3.074, 24.564], [8.678, 5.559, 22.808], [10.428, 8.321, 24.566], [5.177, 3.035, 22.608], [6.924, 3.073, 24.564], [6.928, 8.324, 24.569], [3.43, 0.634, 24.618], [1.647, 1.308, 18.747], [6.839, 1.603, 20.843], [10.244, 1.511, 20.331], [3.428, 4.446, 23.093], [10.428, 9.696, 23.096], [3.257, 1.659, 20.637], [6.472, 3.228, 16.55], [10.429, 3.073, 24.562], [6.927, 0.634, 24.622], [1.679, 3.036, 22.608], [6.909, 9.365, 20.889], [1.735, 6.259, 18.983], [3.429, 5.884, 24.62], [3.339, 4.181, 20.708], [8.677, 8.286, 22.611], [5.18, 0.31, 22.804], [1.513, 7.779, 20.573], [10.007, 1.026, 17.228], [5.177, 5.56, 22.805], [5.049, 1.39, 18.934], [6.928, 9.696, 23.098], [10.3, 6.653, 20.933], [1.68, 7.031, 24.191], [5.118, 2.742, 20.515], [8.53, 4.297, 19.111], [4.974, 10.096, 16.599], [8.677, 0.309, 22.809], [5.373, 6.603, 18.935], [5.179, 1.781, 24.192], [6.956, 4.172, 21.037], [8.678, 1.782, 24.193], [5.178, 7.031, 24.194], [6.927, 5.885, 24.618], [3.742, 9.593, 20.929], [6.866, 0.238, 19.265], [8.01, 1.858, 18.702], [10.429, 0.634, 24.618], [1.679, 1.783, 24.191], [10.408, 4.084, 20.921], [4.42, 3.71, 14.582], [10.197, 5.504, 19.239], [6.927, 4.447, 23.093], [6.887, 0.214, 17.062], [10.429, 4.447, 23.092], [4.964, 6.24, 15.423], [8.386, 6.68, 18.969], [10.454, 6.022, 16.975], [8.744, 8.134, 20.474], [1.681, 5.561, 22.801], [0.081, 10.188, 18.813], [3.424, 8.325, 24.563], [8.677, 3.035, 22.609], [3.682, 5.39, 19.098], [6.246, 5.435, 13.664], [1.07, 7.545, 17.335], [0.484, 5.75, 14.253], [4.069, 1.65, 13.019], [3.429, 0.178, 19.304], [3.282, 10.474, 17.434], [4.478, 8.774, 15.264], [2.807, 7.264, 16.633], [0.526, 9.173, 16.838], [6.932, 5.511, 19.58], [10.481, 7.948, 18.936], [8.004, 1.57, 14.656], [3.555, 4.216, 17.441], [6.897, 6.83, 20.941], [5.192, 9.389, 18.792], [9.548, 5.087, 15.279], [3.458, 6.987, 20.609], [4.659, 1.302, 15.612], [4.609, 3.144, 16.253], [9.686, 3.416, 16.395], [8.631, 9.69, 19.074], [0.943, 3.764, 18.667], [0.802, 2.461, 17.208], [2.815, 6.977, 14.014], [2.05, 2.44, 15.979], [8.555, 4.009, 13.911]]}, "structure_after_r2SCAN": {"cell_angstrom": [10.5, 10.5, 30.0], "elements": "Si O O O O O O O O O Si Si O Si O O O O O Si O O Si Si Si O O Si O O O O O Si Si Si Si O O O Si O Si O O Si O Si O O O O O O O Si Si O O Si O Si Si O O Si O O O O O Si Hf Hf O Hf Hf O O O Hf O Hf O O O O O O O O O O O Hf Hf O O O O O O O O O O O Hf O O O Hf O Hf Hf O Hf O O Hf O Hf Hf O O Hf O O Hf O O Hf Hf O Hf O O O Hf O Hf O O Hf Ac Nb O Ac Nb O O O O Nb O O O O O Nb O O Nb O O O Nb O O O", "tags": "01001000000011111010000110011010001111010101011010101011001001100001111011121212221222222221112211222112122112121211121212221112211121211112122111111111111111111111111111", "positions_angstrom": [[1.001, 0.464, 6.375], [0.578, 9.099, 10.108], [0.733, 9.462, 5.749], [10.414, 1.648, 6.034], [3.234, 9.892, 12.713], [9.079, 9.995, 8.713], [3.467, 5.588, 7.588], [7.79, 6.24, 5.387], [2.524, 7.428, 5.762], [0.857, 7.606, 7.7], [3.625, 1.691, 6.839], [9.263, 5.832, 5.97], [9.294, 2.038, 12.489], [3.245, 6.862, 15.614], [6.628, 2.35, 12.153], [0.074, 3.635, 10.729], [7.544, 6.16, 15.124], [1.061, 4.887, 7.937], [2.136, 2.515, 11.811], [0.24, 6.236, 8.33], [2.949, 3.075, 7.326], [9.174, 3.035, 8.067], [0.988, 7.881, 6.098], [1.187, 6.216, 13.19], [1.67, 3.858, 11.122], [4.939, 6.402, 5.439], [7.831, 2.153, 6.009], [9.758, 2.239, 10.939], [0.489, 6.52, 9.912], [4.55, 7.909, 7.519], [5.145, 2.153, 10.11], [6.599, 3.22, 8.067], [0.977, 0.293, 7.981], [2.572, 4.368, 8.2], [7.881, 2.404, 13.193], [0.07, 10.351, 9.26], [1.164, 7.77, 10.759], [7.377, 9.029, 10.572], [10.41, 6.859, 5.378], [5.136, 8.227, 12.011], [3.802, 6.824, 6.554], [7.097, 4.277, 10.17], [9.294, 2.764, 6.443], [7.196, 6.772, 12.11], [5.089, 1.95, 6.171], [6.481, 7.774, 11.135], [2.61, 4.162, 9.8], [7.906, 3.385, 9.044], [8.355, 2.225, 10.12], [3.947, 0.714, 8.072], [4.591, 4.112, 18.756], [9.305, 6.053, 7.594], [0.115, 1.028, 10.348], [6.349, 5.993, 7.549], [1.764, 5.115, 12.169], [5.987, 3.328, 10.952], [7.565, 9.588, 9.043], [6.233, 4.165, 5.612], [2.79, 7.978, 10.776], [6.339, 5.727, 5.942], [6.504, 0.295, 8.817], [5.006, 0.705, 9.323], [3.803, 9.057, 11.495], [2.498, 0.951, 5.927], [7.126, 8.416, 8.024], [6.422, 2.822, 6.48], [9.533, 4.225, 5.718], [0.736, 7.5, 12.305], [5.751, 7.124, 9.823], [4.961, 4.211, 11.763], [4.408, 10.155, 10.402], [5.906, 7.376, 8.254], [0.521, 2.615, 20.139], [7.694, 2.676, 20.181], [9.584, 9.28, 20.639], [7.756, 6.968, 23.89], [4.263, 8.019, 20.166], [0.752, 8.222, 22.306], [1.108, 9.065, 18.821], [0.755, 0.247, 22.5], [2.505, 9.634, 22.79], [4.254, 8.222, 22.308], [7.225, 1.801, 16.393], [9.508, 5.818, 24.314], [2.505, 3.011, 24.261], [7.755, 5.495, 22.504], [9.505, 8.258, 24.262], [4.253, 2.971, 22.304], [6.001, 3.01, 24.26], [6.004, 8.26, 24.265], [2.506, 0.571, 24.314], [0.763, 1.162, 18.494], [5.931, 1.566, 20.556], [9.348, 1.449, 20.063], [2.505, 4.383, 22.789], [9.505, 9.632, 22.792], [2.357, 1.606, 20.334], [5.862, 3.285, 16.244], [9.506, 3.009, 24.259], [6.004, 0.57, 24.319], [0.755, 2.972, 22.304], [5.992, 9.312, 20.605], [0.787, 6.127, 18.874], [2.506, 5.82, 24.317], [2.482, 4.138, 20.388], [7.754, 8.222, 22.308], [4.257, 0.246, 22.5], [0.616, 7.687, 20.303], [9.149, 0.904, 16.959], [4.254, 5.497, 22.501], [4.152, 1.311, 18.676], [6.004, 9.633, 22.794], [9.351, 6.611, 20.637], [0.756, 6.967, 23.888], [4.194, 2.719, 20.189], [7.612, 4.224, 18.833], [4.152, 10.103, 16.342], [7.754, 0.246, 22.505], [4.482, 6.56, 18.654], [4.256, 1.718, 23.888], [6.004, 4.129, 20.728], [7.755, 1.718, 23.889], [4.254, 6.968, 23.89], [6.003, 5.821, 24.314], [2.796, 9.531, 20.622], [5.988, 0.188, 18.997], [7.18, 1.766, 18.445], [9.506, 0.57, 24.315], [0.756, 1.719, 23.888], [9.494, 4.025, 20.64], [3.795, 3.764, 14.22], [9.3, 5.405, 18.951], [6.003, 4.383, 22.789], [6.037, 0.184, 16.815], [9.506, 4.383, 22.789], [4.31, 5.678, 15.798], [7.488, 6.609, 18.665], [9.736, 5.942, 16.762], [7.83, 8.049, 20.168], [0.758, 5.497, 22.498], [-0.809, 10.108, 18.535], [2.501, 8.261, 24.26], [7.754, 2.972, 22.306], [2.765, 5.36, 18.7], [5.598, 5.744, 13.486], [0.314, 7.493, 17.168], [-0.099, 5.689, 14.053], [3.944, 1.668, 12.821], [2.528, 0.121, 18.992], [2.415, 10.42, 17.109], [3.997, 8.296, 15.514], [2.197, 6.88, 16.896], [-0.172, 9.044, 16.479], [6.026, 5.45, 19.269], [9.575, 7.882, 18.601], [7.502, 1.465, 14.432], [2.599, 4.015, 17.172], [5.997, 6.772, 20.644], [4.306, 9.349, 18.492], [8.894, 5.059, 15.036], [2.573, 6.939, 20.324], [3.949, 1.458, 15.478], [3.984, 3.398, 15.957], [8.87, 3.398, 16.2], [7.741, 9.609, 18.793], [0.075, 3.661, 18.406], [-0.06, 2.361, 16.9], [2.362, 6.64, 14.242], [1.008, 2.355, 15.552], [7.96, 3.972, 13.704]]}, "run_times": ["melt and quench of 2 cells with the learned potential PET-MAD, 64 runs (170 atoms): 3,037 to 6,193 s each on 4 vCPUs (AMD EPYC, Intel Xeon).", "r²SCAN relaxation, 128 runs (170 atoms): 350 to 2,711 s each on 16 vCPUs (AMD EPYC, Intel Xeon).", "HSE06 single point, 4 runs (170 atoms): 1,071 to 3,193 s each on 16 vCPUs (AMD EPYC, Intel Xeon)."]}